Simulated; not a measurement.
{"formula": "BaNiHfS3", "space_group": "Cmcm", "property": "orbital make-up of the electronic states", "method": {"name": "r²SCAN, with Löwdin's projections of the states", "program": "our DFT code", "known_error": "In our tests on 61 crystals, our DFT code and VASP agreed within 0.05 eV on a centre and 1 point on a share nine times in ten, but another choice of orbitals often changes a share by 10 to 60% of itself, and typically moves a centre by 0.1 eV, or by 0.3 for an early metal's d and 0.7 for a metal's p."}, "notes": ["Our DFT code projects the states on free atoms' orbitals, made orthogonal by Löwdin's method, and our own script averages over energy, so counts and shares are approximate.", "A shell's centre is the mean energy of the middle 80% of its filled states, over all its element's atoms, and its marks are the means around their 10% and 90% points. Its count includes its share of the bonds, so a formally empty shell has one too.", "Energies are from the Fermi level, and states are counted down to −12 eV, or −17 for Ba 5p, Hf 5d and S 3p. A shell may have gaps between its marks, so its centre is a mean and needn't be a level. Weight in a distant band can pull a mark far out, and the centre too.", "Densities of states are of both spins, and are converged to about 5%, except beside narrow peaks and in dips. Those at the Fermi level are averaged over about 0.1 eV, so beside a steep edge they take in its tail.", "The rest of the states lies in shells that aren't named, such as most elements' outer s, or in no orbital, as between the atoms. Most metals' empty p shells aren't projected on, so their neighbours' counts and shares take in part of that weight.", "The empty d shell of Ba is projected on for the shares, and not for the counts.", "The d shell of Ba is wide enough to take in part of the neighbours' states, so its weight at the Fermi level can be too high.", "These states are calculated without spin–orbit coupling, which would split Ba 5p and Hf 5d."], "caution": "The crystal's structure or ground state is in some doubt; see the notes after the results.", "structure": {"cell": {"a": 3.769, "b": 13.537, "c": 9.584}, "sites": [["Ba", "4c", 0, 0.2587, 0.25], ["Ni", "4c", 0, 0.5319, 0.25], ["Hf", "4a", 0, 0, 0], ["S", "4c", 0, 0.9382, 0.25], ["S", "8f", 0, 0.3734, 0.5561]], "relaxed_in": "r²SCAN", "starting_structure": "a calculated one from the Alexandria database"}, "values": {"filled_shells": {"Ba 5p": {"electrons_per_atom": 6.0, "centre_eV": -14.01, "lower_mark_eV": -15.3, "upper_mark_eV": -13.0}, "Ni 3d": {"electrons_per_atom": 8.9, "centre_eV": -1.65, "lower_mark_eV": -4.4, "upper_mark_eV": -0.7}, "Hf 5d": {"electrons_per_atom": 2.9, "centre_eV": null, "lower_mark_eV": null, "upper_mark_eV": -1.2}, "S 3p": {"electrons_per_atom": 4.9, "centre_eV": -4.79, "lower_mark_eV": -6.4, "upper_mark_eV": -2.5}}, "states_at_the_fermi_level_per_eV_per_atom": 0.089, "mean_states_per_eV_per_atom_in_ranges_from_the_fermi_level": {"−1.5 to 0 eV": 0.71, "−0.3 to 0 eV": 0.11, "0 to 0.3 eV": 0.17, "0 to 1.5 eV": 0.26}, "shares_at_the_fermi_level_percent": {"Ni 3d": 44, "Hf 5d": 23, "S 3p": 20, "Ba 5d": 8, "the rest": 5}, "states_at_the_fermi_level_per_eV_per_atom_of_its_element": {"Ba 5d": 0.044, "Ni 3d": 0.24, "Hf 5d": 0.12, "S 3p": 0.035}}, "ground_state": {"method": "r²SCAN", "program": "our DFT code", "energy_above_hull_meV_per_atom": 54, "magnetic_order": "none"}, "notes_on_the_results": {"notes": ["Part of Hf 5d lies far down, among the s bands, which pull its lower mark down to −12.3 eV, and can pull its centre too, which comes out at −4.84 eV, so neither is given as a value.", "Within 1.5 eV of the Fermi level the density of states, per eV and atom and averaged over about 0.1 eV, is highest (1.58) at the lower end of that range. Within 1.5 eV of the Fermi level it is lowest (0.081) at −0.05 eV.", "The remaining notes are on the crystal's structure and ground state.", "The ground state's bands, in r²SCAN, touch or overlap only slightly, and that functional can close a real gap."]}, "run_times": {"this_property": ["Our DFT code, r²SCAN single point with density of states, 2 runs (12 atoms, 400 k-points, 2,268-point k-mesh for the density of states): 50 to 55 s each on 16 vCPUs (AMD EPYC).", "Of these, the runs added for the analysis of the shells (methods run: r²SCAN) used 13 vCPU-minutes.", "Of these, the runs added for the analysis of the Fermi level (methods run: r²SCAN) used 15 vCPU-minutes.", "A calculation may also rest on runs that weren't added for it."]}}